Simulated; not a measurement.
{"material": "amorphous Sn₇₉W₁₃Ga₈ oxide", "family": "amorphous oxide semiconductors", "design": {"base": "Sn", "second": "W", "second_percent": 13, "third": "Ga", "third_percent": 8, "fourth": null, "fourth_percent": 0}, "nominal_atomic_percent": {"Ga": 2.59, "O": 67.64, "Sn": 25.57, "W": 4.21}, "method": "One cell of this glass, which learned potentials quenched from the melt and DFT then relaxed. One cell's values scatter about the glass's. Springs kept the hot anions from pairing. So fast a quench leaves more disorder than a real glass has, and the composition may really crystallise or unmix. VASP then calculated the cells in r²SCAN+rVV10 at one k-point, without spin. A cell counts as relaxed if no force is over 0.15 eV/Å. A learned potential proposes how the ions follow a strain or a field, and directions in which it slides are pinned. That can leave one cell's modulus a fifth too high. The moduli are Voigt's averages, an upper bound. Neighbours are counted within 1.32 times the cation's usual distance to its three nearest anions, and their means are over the cations. The mean bond length averages each kind of bond's median. The formation energy is from the elements' crystals and molecules, whose runs had their own cutoff and k-meshes, with no correction. The electrons' responses are plain r²SCAN's. The spectrum is of independent electrons on a finer mesh, with the empty bands raised by HSE06's shift. Tauc's line is fitted where α is 30,000 to 200,000 per cm, and no gap is given where it ends well below the cells' lowest transitions. The index is at 633 nm, from ε∞ in a finite field, with that spectrum's dispersion.", "check_against_measurements": {"summary": "Against measurements on dense films and bulk glasses of oxides and oxynitrides, this method's mean error, and its root-mean-square error in a change, were: density 1% low and 5% (45 cases); Young's modulus 18% low and 21% (29 cases); index 1% high and 3% (34 cases); dielectric constant κ 3% low and 37% (76 cases); Tauc gap 13% low and 23% (31 cases, and 1 with no value). Over amorphous materials of all sorts, they were 1% high and 2% for 50 bond lengths, and 1% high and 13% for 53 coordination numbers. No formation energy or thermal conductivity was compared.", "properties": {"density": {"bar": "met", "least_change_taken_as_resolved": "12%"}, "Young's modulus": {"bar": "missed, with an error in a change of 21% (23% among films), against a bar of 11% and 64% for predicting no change", "least_change_taken_as_resolved": "26%"}, "refractive index": {"bar": "missed, with an error in a change of 4.1% among films, against a bar of 3.5% and 19% for predicting no change", "least_change_taken_as_resolved": "7%"}, "dielectric constant κ": {"bar": "missed, with an error in a change of 37% (45% among films), against a bar of 15% and 90% for predicting no change", "least_change_taken_as_resolved": "57%"}, "mean bond length": {"bar": "missed, with an error in a change of 2.7% among films, against a bar of 2% and 22% for predicting no change", "least_change_taken_as_resolved": "4%"}, "mean coordination number": {"bar": "missed, with an error in a change of 13% (15% among films), against a bar of 10% and 69% for predicting no change", "least_change_taken_as_resolved": "17%"}}}, "atoms_in_the_cell": {"Ga": 4, "O": 68, "Sn": 25, "W": 4}, "density_g_per_cm3": 6.28, "youngs_modulus_gpa": 98.928, "mean_coordination": 5.545, "mean_bond_length_angstrom": 2.02, "formation_energy_ev_per_atom": -1.815, "bulk_modulus_gpa": 92.546, "shear_modulus_gpa": 37.42, "failures": [], "structure_from_the_learned_potential": {"cubic_cell_side_angstrom": 11.051, "positions_angstrom": {"Ga": [[4.072, 6.203, 3.867], [3.313, 8.664, 5.904], [5.103, 2.243, 3.523], [1.706, 8.208, 0.987]], "O": [[8.793, 1.527, 5.783], [3.413, 2.494, 4.112], [4.943, 9.041, 6.835], [7.55, 10.098, 5.649], [3.395, 0.513, 2.319], [1.265, 6.969, 10.715], [4.574, 8.269, 9.709], [3.7, 10.371, 5.009], [9.714, 2.454, 8.238], [8.288, 6.922, 2.314], [4.837, 5.587, 5.413], [2.642, 7.115, 6.703], [0.841, 3.445, 3.566], [6.108, 1.358, 4.856], [5.923, 1.504, 2.033], [3.66, 7.922, 4.218], [10.237, 8.886, 3.329], [7.444, 9.294, 8.81], [0.673, 9.557, 0.362], [1.434, 9.084, 5.835], [2.111, 3.643, 10.325], [5.63, 9.986, 3.22], [4.258, 1.69, 9.641], [4.97, 10.794, 0.236], [4.071, 3.729, 8.193], [3.725, 5.667, 11.045], [7.443, 7.465, 7.081], [1.064, 0.814, 8.191], [7.145, 1.161, 8.43], [6.258, 3.788, 3.769], [10.845, 4.801, 9.253], [8.409, 2.123, 3.304], [0.638, 4.778, 1.074], [2.455, 4.086, 5.981], [6.325, 3.538, 6.62], [4.56, 0.817, 7.232], [6.622, 6.454, 10.521], [10.425, 5.665, 3.738], [5.4, 6.107, 7.88], [2.598, 5.265, 3.321], [4.03, 2.83, 0.948], [7.696, 0.675, 0.352], [5.192, 6.325, 2.367], [1.361, 1.006, 5.193], [9.627, 10.872, 8.197], [2.254, 5.631, 8.624], [1.013, 7.097, 2.3], [7.272, 4.36, 1.303], [9.213, 6.023, 10.825], [10.653, 8.561, 8.325], [8.682, 2.942, 10.776], [1.759, 9.605, 2.825], [8.217, 4.965, 8.25], [8.653, 4.446, 5.792], [10.232, 10.598, 5.632], [10.311, 0.442, 10.676], [10.589, 0.365, 3.041], [2.319, 0.635, 10.766], [3.512, 8.41, 1.332], [7.468, 6.373, 4.624], [0.122, 5.701, 6.652], [6.449, 8.539, 0.907], [0.187, 2.975, 6.219], [9.798, 7.96, 5.913], [8.247, 10.381, 2.545], [2.24, 9.684, 8.869], [9.103, 9.2, 0.126], [6.117, 3.604, 9.88]], "Sn": [[4.124, 3.905, 10.27], [4.876, 7.267, 0.335], [5.551, 10.686, 5.756], [3.713, 9.588, 3.064], [10.582, 1.191, 6.882], [7.816, 4.744, 10.224], [10.111, 10.261, 1.433], [5.928, 8.057, 8.351], [8.725, 9.145, 7.267], [6.907, 5.523, 2.877], [10.007, 4.298, 7.393], [7.554, 2.901, 5.112], [0.609, 7.548, 6.904], [7.669, 2.399, 1.443], [8.726, 1.214, 9.609], [3.022, 0.432, 8.609], [8.163, 7.552, 0.364], [0.656, 10.174, 4.314], [3.637, 5.369, 7.072], [6.971, 5.563, 6.599], [9.281, 7.292, 4.08], [0.337, 10.188, 9.443], [8.784, 0.204, 4.254], [5.657, 2.383, 8.175], [6.531, 10.452, 1.488]], "W": [[1.789, 2.801, 4.918], [3.767, 1.035, 0.656], [0.88, 5.378, 2.712], [1.292, 5.253, 10.076]]}}, "structure_relaxed_by_dft": {"cubic_cell_side_angstrom": 11.026, "positions_angstrom": {"Ga": [[4.077, 6.174, 3.867], [3.309, 8.648, 5.911], [5.078, 2.235, 3.488], [1.7, 8.189, 1.006]], "O": [[8.776, 1.536, 5.764], [3.392, 2.501, 4.096], [4.941, 9.024, 6.846], [7.539, 10.078, 5.653], [3.423, 0.518, 2.346], [1.248, 6.956, 10.702], [4.535, 8.255, 9.694], [3.695, 10.352, 5.004], [9.675, 2.449, 8.21], [8.283, 6.923, 2.276], [4.849, 5.573, 5.428], [2.629, 7.088, 6.686], [0.813, 3.432, 3.554], [6.094, 1.351, 4.827], [5.927, 1.497, 2.011], [3.659, 7.897, 4.222], [10.224, 8.88, 3.326], [7.455, 9.226, 8.842], [0.678, 9.544, 0.366], [1.427, 9.071, 5.829], [2.1, 3.609, 10.292], [5.639, 9.952, 3.224], [4.24, 1.666, 9.628], [4.957, 10.767, 0.225], [4.049, 3.702, 8.177], [3.707, 5.651, 11.024], [7.413, 7.446, 7.051], [1.068, 0.828, 8.179], [7.113, 1.132, 8.415], [6.233, 3.791, 3.747], [10.816, 4.765, 9.226], [8.396, 2.131, 3.277], [0.646, 4.763, 1.063], [2.442, 4.086, 5.978], [6.317, 3.514, 6.613], [4.538, 0.819, 7.202], [6.599, 6.453, 10.458], [10.382, 5.65, 3.729], [5.379, 6.074, 7.891], [2.595, 5.24, 3.328], [4.037, 2.829, 0.959], [7.693, 0.662, 0.338], [5.182, 6.309, 2.35], [1.364, 1.0, 5.198], [9.602, 10.84, 8.178], [2.258, 5.623, 8.627], [1.021, 7.081, 2.332], [7.257, 4.355, 1.287], [9.2, 6.025, 10.77], [10.62, 8.524, 8.33], [8.676, 2.942, 10.738], [1.764, 9.59, 2.817], [8.185, 4.963, 8.216], [8.619, 4.449, 5.756], [10.206, 10.576, 5.62], [10.303, 0.467, 10.655], [10.578, 0.389, 3.034], [2.299, 0.616, 10.77], [3.512, 8.389, 1.343], [7.44, 6.387, 4.598], [0.107, 5.699, 6.633], [6.443, 8.522, 0.897], [0.182, 2.974, 6.202], [9.778, 7.95, 5.899], [8.237, 10.361, 2.538], [2.236, 9.646, 8.824], [9.111, 9.197, 0.113], [6.101, 3.586, 9.864]], "Sn": [[4.103, 3.893, 10.25], [4.86, 7.249, 0.338], [5.547, 10.658, 5.742], [3.72, 9.559, 3.067], [10.561, 1.188, 6.864], [7.8, 4.74, 10.189], [10.099, 10.274, 1.421], [5.915, 8.019, 8.363], [8.7, 9.112, 7.259], [6.907, 5.526, 2.853], [9.972, 4.293, 7.364], [7.529, 2.897, 5.087], [0.607, 7.537, 6.899], [7.664, 2.397, 1.419], [8.709, 1.211, 9.578], [3.017, 0.421, 8.582], [8.151, 7.557, 0.32], [0.661, 10.161, 4.306], [3.618, 5.353, 7.08], [6.926, 5.555, 6.566], [9.253, 7.291, 4.059], [0.335, 10.158, 9.433], [8.769, 0.208, 4.244], [5.641, 2.373, 8.161], [6.521, 10.432, 1.481]], "W": [[1.775, 2.8, 4.912], [3.757, 1.03, 0.664], [0.873, 5.352, 2.717], [1.276, 5.231, 10.072]]}}, "run_times": ["melt and quench on the learned potential PET-MAD-S 1.6 (with VASP's single points, to correct its pressure), 6 runs (99 to 101 atoms): 2,984 to 4,954 s each on 16 vCPUs (AMD EPYC, Intel Xeon).", "r²SCAN+rVV10 relaxation in VASP, 6 runs (99 to 101 atoms): 1,604 to 2,746 s each on 16 vCPUs (AMD EPYC, Intel Xeon).", "r²SCAN response to a field in VASP, 4 runs (99 to 101 atoms): 1,855 to 3,275 s each on 16 vCPUs (AMD EPYC, Intel Xeon).", "r²SCAN+rVV10 force constants in VASP, 4 runs (99 to 101 atoms): 1,128 to 2,178 s each on 16 vCPUs (AMD EPYC, Intel Xeon).", "r²SCAN+rVV10 elastic constants in VASP, 6 runs (99 to 101 atoms): 1,899 to 3,286 s each on 16 vCPUs (AMD EPYC, Intel Xeon).", "HSE06 levels in VASP, 4 runs (99 to 101 atoms): 206 to 572 s each on 16 vCPUs (AMD EPYC, Intel Xeon).", "r²SCAN optical spectrum in VASP, 4 runs (99 to 101 atoms): 1,178 to 2,049 s each on 16 vCPUs (AMD EPYC, Intel Xeon)."]}